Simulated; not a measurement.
{"formula": "Ga3AlN4", "space_group": "P-43m", "property": "quasiparticle band gap", "method": {"name": "G₀W₀ from r²SCAN, without phonons or spin–orbit coupling, but for the values that name the coupling", "program": "dft", "known_error": "In our tests on 44 semiconductors without heavy atoms, none an oxide, G₀W₀ from r²SCAN missed the measured band gap by 0.15 eV on average, and was more often too wide."}, "notes": ["For the gap with spin–orbit coupling, each band edge is moved as the coupling moves it in r²SCAN.", "Excitons absorb light below this gap: by some tens of meV in a covalent semiconductor, by up to several tenths of an eV in an oxide, and by 1 to 4 eV where molecular ions or separate groups, such as NO₂⁻ or VO₄³⁻, hold them.", "The DFT code gives the quasiparticle levels, and our own scripts extrapolate them in plane waves and k-points and interpolate them onto a denser mesh of k-points."], "values": {"band_gap_eV": 4.02, "gap_type": "direct", "valence_top_at": "Γ", "conduction_bottom_at": "Γ", "least_direct_gap_eV": 4.02, "numerical_error_eV": 0.06, "quasiparticle_weight_at_valence_top": 0.79, "quasiparticle_weight_at_conduction_bottom": 0.82, "gap_between_the_same_states_in_r²SCAN_eV": 2.82, "gap_between_the_same_states_with_bare_exchange_eV": 10.5, "band_gap_with_spin_orbit_eV": 4.01, "least_direct_gap_with_spin_orbit_eV": 4.01}, "measured": ["Measured on AlGa3N4 (alloy, P63mc): band gap 3.95 eV (film, 106 nm, 300 K, spectroscopic ellipsometry).", "Measured on Al0.25Ga0.75N (alloy): optical gap 4.2 eV (film, nanostructure, 10 K, approximate absorption edge, waveguide layer in GaN quantum dot heterostructure, photoluminescence excitation)."], "structure": {"cell": {"a": 4.466}, "sites": [["Ga", "3c", 0, 0.5, 0.5], ["Al", "1a", 0, 0, 0], ["N", "4e", 0.2447, 0.2447, 0.2447]], "relaxed_in": "r²SCAN", "starting_structure": "a calculated one from the Open Quantum Materials Database"}, "ground_state": {"method": "r²SCAN", "program": "dft", "energy_above_hull_meV_per_atom": 12, "band_gap_eV": 2.82, "magnetic_order": "none"}, "notes_on_the_results": {"notes": ["On 125 k-points, with the screening and the empty bands cut off at 100 eV, G₀W₀'s gap is an unconverged 3.83 eV. Extrapolating the mesh, from 32 and 125 points, changes that by 0.00 eV. Extrapolating the basis, by runs with harder PAW files and cutoffs of up to 400 eV on a coarser mesh, and by a remainder that is fitted to higher cutoffs in small cells, changes it by +0.19 eV. The numerical error is about ±0.06 eV, mostly from the basis.", "Spin–orbit coupling changes r²SCAN's gap by under 0.02 eV.", "The remaining notes are on the crystal's structure and ground state.", "Another structure of this formula, one from the Materials Project in space group Pm, lies 8 meV per atom below the crystal."]}, "run_times": {"this_property": ["G₀W₀@r²SCAN quasiparticle energies with their ground state, 6 runs (8 atoms): from 7 s (4 k-points, 233 bands, 100 eV screening cutoff) to 49 s (4 k-points, 1,665 bands, 400 eV screening cutoff) on 4 vCPUs (AMD EPYC), summing to 2.1 min.", "r²SCAN single point with band energies (8 atoms, 5×5×5 k-mesh, bands at 11 k-points): 7 s on 4 vCPUs (AMD EPYC).", "r²SCAN+SOC single point with band energies (8 atoms, 5×5×5 k-mesh, with a search for the band edges over many further k-points): 8 s on 16 vCPUs (Intel Xeon).", "Together these used 11 vCPU-minutes."]}}